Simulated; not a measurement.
{"formula": "YRuZn", "space_group": "Imma", "property": "relaxed structure and formation energy", "method": {"name": "r²SCAN", "program": "dft", "known_error": "On alloys and other crystals with few anions or none in our tests, it missed measured formation enthalpies by 0.05 eV per atom and volumes by 1.5% on average. Its competing phases and elements may have used any of our builds. Put on one zero, their energies agreed within 0.13 meV per atom in nine of ten, but about one magnetic run in fifty ended in another state."}, "notes": ["A learned potential took the relaxation's first steps, and DFT finished it. No distortion of lower symmetry was looked for, except any that an order of spins or orbitals brings, so the crystal may be unstable against one.", "The hull is built from a list of measured and predicted phases of these elements, in the same method. Most of those were relaxed by a learned potential and then loosely by DFT, which in a few left the potential's cell as it was.", "In our tests the cohesive energies of 22 transition metals missed by 0.4 eV per atom on average, and a compound carries its elements' errors in proportion.", "The states at the Fermi level are averaged over about 0.1 eV.", "The formation energy is relative to hcp Y (ferromagnetic in r²SCAN, unlike the real metal; the moments lower that metal by about 40 meV per Y atom), hcp Ru and hcp Zn.", "Our list of phases has no other structure of this formula, so none was compared.", "The calculation leaves out spin–orbit coupling, which is strong on Ru, and can change or remove the moments, and with them the order and any gap.", "r²SCAN can give a metal moments that are too large, or that the real one lacks, and can choose the wrong order."], "values": {"formation_energy_eV_per_atom": -0.383, "energy_above_hull_meV_per_atom": 2, "cohesive_energy_eV_per_atom": 4.35, "band_gap_eV": 0.0, "states_at_fermi_level_per_eV_per_atom": 0.62, "unenhanced_sommerfeld_coefficient_mJ_per_K2_per_mol_of_atoms": 1.46, "density_g_per_cm3": 7.91, "volume_Å3_per_atom": 17.87, "magnetic_order": "ferromagnetic", "kind_of_order_is_decided_in_this_method": true, "net_moment_μB_per_formula_unit": 0.48, "dimensions_of_bonding": 3, "is_polar": false, "nearest_neighbours_Å": {"Zn–Zn": 2.62, "Ru–Zn": 2.66, "Y–Ru": 3.09}, "neighbours": {"Y": "6 Ru (2 at 3.09 and 4 at 3.12 Å), 6 Zn at 3.15 Å and 4 Y (2 at 3.17 and 2 at 3.36 Å)", "Ru": "4 Zn at 2.66 Å, 2 Ru at 2.72 Å and 6 Y (2 at 3.09 and 4 at 3.12 Å) [icosahedron]", "Zn": "2 Zn at 2.62 Å, 4 Ru at 2.66 Å and 6 Y at 3.15 Å [icosahedron]"}, "lowest_mixture_of_other_formulas": [{"formula": "Y3Ru4Zn2", "space_group": "P-1", "share_of_atoms": 0.571, "formation_energy_eV_per_atom": -0.362, "structure_is_by_analogy": true}, {"formula": "Y2RuZn4", "space_group": "P4/nmm", "share_of_atoms": 0.333, "formation_energy_eV_per_atom": -0.427, "structure_is_by_analogy": true}, {"formula": "Y3Ru2Zn", "space_group": "P4/mmm", "share_of_atoms": 0.095, "formation_energy_eV_per_atom": -0.371, "structure_is_from": "OQMD"}], "energy_above_that_mixture_meV_per_atom": 2}, "structure": {"cell": {"a": 5.246, "b": 5.441, "c": 7.514}, "sites": [["Y", "4e", 0, 0.25, 0.6315], ["Ru", "4a", 0, 0, 0], ["Zn", "4c", 0.25, 0.25, 0.25]], "relaxed_in": "r²SCAN", "before_relaxation": {"source": "a calculated one from the Alexandria database", "space_group": "Imma", "cell": {"a": 5.32, "b": 5.445, "c": 7.544}, "sites": [["Y", "4e", 0, 0.25, 0.6322], ["Ru", "4a", 0, 0, 0], ["Zn", "4c", 0.25, 0.25, 0.25]]}}, "run_times": {"relaxation_and_ground_state": ["The learned potential PET-MAD, first guess at the structure, which DFT may not use (6 atoms): 13 s on 4 vCPUs (AMD EPYC).", "r²SCAN single point, 7 runs: from 8 s (6 atoms, 300 k-points, light settings) to 31 s (6 atoms, 800 k-points, spin-polarised) on 4 vCPUs (AMD EPYC), summing to 1.9 min.", "r²SCAN single point, 5 runs (spin-polarised): from 11 s (12 atoms, 192 k-points, light settings) to 40 s (24 atoms, 252 k-points) on 16 vCPUs (AMD EPYC), summing to 2.0 min.", "r²SCAN relaxation, 3 runs (spin-polarised): from 14 s (6 atoms, 7×7×7 k-mesh, 6 steps) to 87 s (24 atoms, 252 k-points, 6 steps) on 16 vCPUs (AMD EPYC), summing to 2.4 min.", "r²SCAN single point, 2 runs (spin-polarised, light settings): 55 s (12 atoms, 150 k-points) and 83 s (6 atoms, 300 k-points) on 4 vCPUs (AMD EPYC).", "r²SCAN single point, 4 runs (spin-polarised, light settings): from 26 s (12 atoms, 192 k-points) to 54 s (24 atoms, 80 k-points) on 16 vCPUs, summing to 2.8 min.", "r²SCAN single point with band energies (6 atoms, 1,008 k-points, bands at 326 k-points, spin-polarised): 20 s on 16 vCPUs (AMD EPYC).", "Together these used 2.3 vCPU-hours."]}}